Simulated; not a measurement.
{"formula": "Pb4Zr3TiO12", "space_group": "P1", "property": "spin–orbit splittings at the band edges", "method": {"name": "r²SCAN with spin–orbit coupling", "program": "dft", "known_error": "In our tests on 11 semiconductors with no atom heavier than tellurium, r²SCAN's split-off energies were typically 5% under the measured ones (in Carrier and Wei, arXiv:cond-mat/0403409), while its gaps are usually too narrow, and its spin splittings have had only one test against measurement (Sakano et al., arXiv:1205.3005)."}, "notes": ["The bands, and so the gap, were made self-consistent with spin–orbit coupling, with no atom moved.", "Coordinates of k are in the reciprocal axes of the conventional cell.", "The remaining notes are on the crystal's structure and ground state.", "In a wide-gap oxide of Ti, V, Nb, Ta, Mo or W, the gap in r²SCAN is typically 0 to 15% below the measured edge of absorption, by our tests.", "With spin–orbit coupling a gap in r²SCAN is usually too narrow, so it needn't be nearer the real one than the gap without."], "caution": "Some of these results are doubtful; see the notes after them.", "values": {"r²SCAN_gap_without_the_coupling_eV": 3.17, "r²SCAN_gap_with_the_coupling_eV": 3.07, "valence_top_at": "near k = (0.49, 0, −0.51)", "conduction_bottom_at": "near k = (0.02, 0.51, 0)", "valence_spin_splitting_meV": 10, "valence_spin_splitting_coefficient_α_eV_Å": 0.31, "conduction_spin_splitting_meV": 14, "conduction_spin_splitting_coefficient_α_eV_Å": 0.31}, "structure": {"cell": {"a": 5.81, "b": 5.876, "c": 10.075, "alpha": 73.4, "beta": 90.15, "gamma": 60.12}, "sites": [["Pb", "1a", 0, 0, 0], ["Pb", "1a", 0.2376, 0.5019, 0.7444], ["Pb", "1a", 0.4798, 0.0087, 0.476], ["Pb", "1a", 0.7277, 0.5178, 0.2364], ["Zr", "1a", 0.1369, 0.6946, 0.3721], ["Zr", "1a", 0.6442, 0.6903, 0.8777], ["Zr", "1a", 0.892, 0.1885, 0.6255], ["Ti", "1a", 0.3901, 0.1994, 0.1219], ["O", "1a", 0.0122, 0.8871, 0.5159], ["O", "1a", 0.0321, 0.3847, 0.0228], ["O", "1a", 0.0361, 0.3901, 0.4848], ["O", "1a", 0.2971, 0.8864, 0.7402], ["O", "1a", 0.3059, 0.9024, 0.2602], ["O", "1a", 0.3111, 0.3876, 0.2541], ["O", "1a", 0.5038, 0.9061, 0.0148], ["O", "1a", 0.5144, 0.39, 0.5116], ["O", "1a", 0.5263, 0.3901, -0.0004], ["O", "1a", 0.7748, 0.9036, 0.2382], ["O", "1a", 0.8227, 0.8853, 0.7706], ["O", "1a", 0.82, 0.3858, 0.7708]], "relaxed_in": "r²SCAN", "starting_structure": "a calculated one from the Materials Project"}, "ground_state": {"method": "r²SCAN", "program": "dft", "energy_above_hull_meV_per_atom": 35, "magnetic_order": "none"}, "notes_on_the_results": {"notes": ["Without the coupling, the conduction edge at Γ has three levels within 207 meV. With it, the second pair of levels there lies 155 meV higher than the first, and the third 224 meV higher. The closest fit to one threefold level has a split-off energy of 74 meV. That doesn't count as a value, since unrelated levels can fit an energy so far under their spread by chance.", "Without the coupling, the valence edge isn't a threefold level that lies clear of the other bands, so it gets no split-off energy.", "Spins at the valence edge: the band's two branches lie 9.8 meV apart. The edge lies 0.016 Å⁻¹ from the zone-boundary point k = (0.5, 0, −0.5), where time reversal makes them meet, and 2.4 meV higher than the band there. Near that point they part by 2αk, with a linear coefficient α of 0.31 eV Å roughly along [3 −2 1], 0.10 along [1 0 −1], and next to nothing at right angles to both. The spins keep mostly to one axis, along [1 0 −1]. Their component along it makes up 91% of their squared length, with each direction of k weighted by its splitting squared. Rashba's pattern makes up 78% of the spins' squared length, with the same weights.", "Spins at the conduction edge: the band's two branches lie 14 meV apart. The edge lies 0.022 Å⁻¹ from the zone-boundary point k = (0, 0.5, 0), where time reversal makes them meet, and 2.8 meV lower than the band there. Near that point they part by 2αk, with a linear coefficient α of 0.31 eV Å roughly along [1 0 0], 0.18 roughly along [2 −3 −1], and next to nothing at right angles to both. The spins mix Rashba's pattern with Dresselhaus's. Their component along any one axis makes up at most 73% of their squared length, with each direction of k weighted by its splitting squared. Rashba's pattern makes up 51% of the spins' squared length, with the same weights."]}, "run_times": {"this_property": ["r²SCAN+SOC single point with band energies (20 atoms, 32 k-points, with a search for the band edges over many further k-points): 1.9 min on 16 vCPUs (AMD EPYC)."]}}